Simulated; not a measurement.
{"film": "amorphous InGaZnO₄ of low density (5.24 g/cm³)", "defect": "an oxygen vacancy", "method": "Plane-wave PAW DFT in VASP 6.6.1, with the potentials In_d, Ga_d_GW, Zn, O and H, at 450 eV, in a periodic amorphous cell of about 72 metal atoms, made self-consistent at the one k-point (¼, ¼, ¼). Each run begins with a rough one in PBEsol, which in a charged cell gives a BRMIX warning, as it starts from neutral atoms. Every run is a single point at a structure that r²SCAN relaxed in our DFT code, in a cell that a learned potential had quenched. A defect's structure is a minimum from a search about one site. It needn't be the lowest there, nor its charge the stable one. The cell has one defect for about 100 O, and a uniform background cancels any charge. Its O are matched to the perfect film's by the least movement, which also names any vacant site, and a distance from the defect is from the nearest of that site and its H. The O K edge is the absorption of X-rays by one O's 1s electron, in the dipole approximation, as the mean of three polarisations. The cell is made self-consistent, without spin, with a whole 1s electron or half of one taken from that O and from the cell, in the meta-GGA r²SCAN or LAK. With that density held, the empty levels are found at four special k-points. A line's energy is its level, plus the cost in total energy of the whole hole in the same functional, plus one constant for each method, which puts crystalline ZnO's highest peak at 537.6 eV, the median of seven published spectra, which span 1.1 eV. Lines are Gaussians, 1 eV wide at half height, and there are no vibrations or excitations of a second electron. Everything is for 528 to 548 eV. The edge is where the cross-section first reaches 0.25 Mb, the mean energy is weighted by it, and a peak is a maximum that stands out by 3% of the highest. An initial-state shift is the depth of r²SCAN's 1s level with no hole, less the mean in the perfect cell. For that, the levels of the half of the atoms that lie furthest from the defect are aligned with the perfect cell's. The O is the hydroxyl's, or at a vacancy the one within 4 Å whose level the vacancy changes most, up or down. It's compared with the O at the same site of the perfect film. A film's spectrum would be the mean over all its O. The initial-state shifts aren't corrected for the charged defect's periodic images or background. In, Ga and Zn count as bonded to O within 2.65, 2.35 and 2.5 Å, and to H within 2.45, 2.2 and 2.25, and H to O within 1.3.", "film's_making": "The film is modelled by 8 cubic, periodic and stoichiometric cells of 168 atoms, with no surface and no hydrogen of their own. A learned potential cooled each from a melt, at 10 K/ps from 1,900 to 700 K, in a swollen box that it then released, which left it less dense, with wider voids. r²SCAN relaxed the cells to zero pressure, though a cube keeps a shear stress of about 1 GPa, and aged them: it put a vacancy (neutral, and +2) or a proton at each O, or a hydride beside each metal atom, relaxed, undid that and relaxed again, and kept any form that was over 0.04 eV lower with no O–O or metal–metal bond. A wider search can still find lower ones. A sputtered or ALD film isn't made so, and its structure may differ.", "known_errors": "At three sites in r²SCAN with a whole hole, a 3×3×3 mesh in place of the four k-points changed the cross-section by 1% on average, and moved the edge and peaks by at most 0.1 eV, though a faint peak can come or go. No larger cell was tried, and no second code has repeated a spectrum.", "lab_check": "Six measured peaks of crystalline β-Ga₂O₃, In₂O₃ and Mg(OH)₂ were compared with our nearest ones. On the scale that we had fixed beforehand, from the highest peaks of ZnO and MgO, r²SCAN's with a whole hole were 1.0 eV off on average, or 30% of the peaks' spacing, which misses our bar of 15%. That matched different peaks of MgO, so after seeing the spectra we set the scale here on ZnO alone. On it the miss is 0.5 eV (15%) with a whole hole in either functional, which is no fresh test. Half a hole does as well on the oxides, but gives no separate first peak in the hydroxide. The heights weren't checked, and we found no measured spectrum of a film like these or of a defect.", "series": "O K edges: oxygen vacancies in amorphous InGaZnO₄ of low density (5.24 g/cm³)", "cell": {"name": "cell 5, site 92", "atoms_with_no_defect": "In24 Ga24 Zn24 O96", "side_Å": 13.19, "film's_density_g/cm³": 5.24}, "charge": "+2", "metals_about_the_vacant_site_in_the_perfect_film": "InGaZn2", "atoms_within_4_Å_of_the_defect_or_described_below,_by_their_numbers_in_this_cell,_xyz_in_Å": "the vacant site: 0.00 0.00 0.00; In 3: 1.17 1.60 1.07; Zn 64: -0.56 1.28 -1.92; Zn 55: -1.24 -1.99 0.73; O 155: 0.15 -0.51 -2.52; O 148: 0.31 -2.67 -0.20; O 161: 0.53 2.59 -0.77; Ga 34: 1.21 -1.91 -1.57; O 159: -1.09 2.14 1.47; O 160: -2.46 -0.61 1.36; O 119: -2.29 1.65 -0.98; O 86: 1.46 0.02 2.62; O 112: 2.65 -0.78 -1.43; Zn 60: -3.05 1.29 0.84; O 115: 3.17 1.54 0.46; Zn 66: 0.10 -1.04 3.50; O 117: -0.61 -2.75 2.54; In 15: -1.37 3.57 -0.04", "O": "atom 159", "is": "the most changed O within 4 Å", "neighbours_(and_how_many_O_each_metal_has)": "Ga at 1.88 Å (4 O), In at 2.10 Å (6 O), Zn at 2.22 Å (5 O), In at 2.36 Å (5 O)", "from_the_defect_Å": 2.82, "in_the_perfect_film": "Ga at 1.82 Å (4 O), Zn at 1.99 Å (5 O), In at 2.05 Å (6 O)", "moved_from_there_Å": 0.5, "initial-state_shift_in_r²SCAN_eV": 0.47, "of_which_the_change_from_the_perfect_film_eV": 0.64, "absorption_in_the_perfect_film": {"cross-section_in_Mb_at_every_0.5_eV_from_528_eV": {"r²SCAN, whole hole": "0.00 0.00 0.00 0.00 0.00 0.01 0.04 0.13 0.25 0.47 0.81 1.06 1.03 0.87 0.66 0.53 0.53 0.59 0.66 0.68 0.67 0.68 0.71 0.69 0.63 0.58 0.52 0.46 0.48 0.53 0.53 0.48 0.45 0.45 0.46 0.49 0.45 0.39 0.38 0.35 0.33", "r²SCAN, half a hole": "0.00 0.00 0.00 0.00 0.01 0.03 0.08 0.15 0.24 0.44 0.72 0.90 1.01 1.02 0.82 0.66 0.62 0.68 0.73 0.74 0.76 0.80 0.81 0.79 0.78 0.72 0.62 0.59 0.63 0.67 0.62 0.55 0.54 0.56 0.59 0.58 0.53 0.50 0.44 0.39 0.40", "LAK, whole hole": "0.00 0.00 0.00 0.00 0.00 0.02 0.06 0.14 0.27 0.51 0.87 1.06 0.98 0.80 0.60 0.49 0.51 0.59 0.65 0.64 0.62 0.65 0.68 0.65 0.60 0.57 0.51 0.46 0.47 0.51 0.51 0.48 0.45 0.45 0.46 0.48 0.42 0.37 0.36 0.33 0.32"}, "peaks_in_eV_(and_Mb)": {"r²SCAN, whole hole": "533.7 (1.07), 539.0 (0.71), 542.7 (0.54), 545.5 (0.49)", "r²SCAN, half a hole": "534.3 (1.04), 538.7 (0.81), 542.5 (0.67), 545.2 (0.60)", "LAK, whole hole": "533.5 (1.06), 537.1 (0.65), 539.0 (0.68), 542.8 (0.52), 545.4 (0.48)"}, "edge_eV": {"r²SCAN, whole hole": 531.98, "r²SCAN, half a hole": 532.03, "LAK, whole hole": 531.92}, "mean_energy_eV": {"r²SCAN, whole hole": 538.95, "r²SCAN, half a hole": 539.23, "LAK, whole hole": 538.9}}, "absorption_with_the_defect": {"cross-section_in_Mb_at_every_0.5_eV_from_528_eV": {"r²SCAN, whole hole": "0.00 0.00 0.00 0.00 0.01 0.06 0.14 0.32 0.60 0.74 0.90 1.00 0.89 0.71 0.51 0.37 0.36 0.45 0.59 0.68 0.71 0.73 0.73 0.72 0.73 0.73 0.65 0.56 0.52 0.52 0.46 0.38 0.37 0.39 0.41 0.42 0.42 0.37 0.33 0.31 0.30", "r²SCAN, half a hole": "0.00 0.00 0.00 0.01 0.04 0.11 0.22 0.39 0.58 0.73 0.87 0.97 1.06 0.95 0.65 0.43 0.40 0.50 0.67 0.75 0.78 0.81 0.77 0.79 0.87 0.91 0.82 0.73 0.71 0.65 0.54 0.48 0.46 0.48 0.50 0.51 0.48 0.43 0.39 0.36 0.36", "LAK, whole hole": "0.00 0.00 0.00 0.00 0.03 0.09 0.17 0.38 0.61 0.73 0.90 0.94 0.80 0.63 0.46 0.36 0.36 0.46 0.59 0.64 0.64 0.68 0.72 0.71 0.70 0.70 0.63 0.54 0.50 0.50 0.45 0.39 0.37 0.38 0.40 0.41 0.40 0.35 0.32 0.30 0.30"}, "peaks_in_eV_(and_Mb)": {"r²SCAN, whole hole": "533.4 (1.00), 540.2 (0.74), 545.6 (0.42)", "r²SCAN, half a hole": "534.0 (1.06), 538.4 (0.81), 540.4 (0.91), 545.4 (0.51)", "LAK, whole hole": "533.3 (0.96), 539.1 (0.72), 545.5 (0.41)"}, "edge_eV": {"r²SCAN, whole hole": 531.36, "r²SCAN, half a hole": 531.11, "LAK, whole hole": 531.25}, "mean_energy_eV": {"r²SCAN, whole hole": 538.63, "r²SCAN, half a hole": 538.79, "LAK, whole hole": 538.6}}, "change_from_the_perfect_film_eV": {"edge": {"r²SCAN, whole hole": -0.62, "r²SCAN, half a hole": -0.92, "LAK, whole hole": -0.68}, "mean energy": {"r²SCAN, whole hole": -0.32, "r²SCAN, half a hole": -0.44, "LAK, whole hole": -0.3}}, "run_times": ["r²SCAN ground state, with core levels and field gradients, in VASP, 2 runs (167 to 168 atoms): 444 to 764 s each on 16 vCPUs (AMD EPYC, Intel Xeon).", "r²SCAN single point with a core hole, and its absorption at that density, in VASP, 2 runs (167 to 168 atoms): 2,748 to 3,254 s each on 16 vCPUs (Intel Xeon).", "r²SCAN single point with half a core hole, and its absorption at that density, in VASP, 2 runs (167 to 168 atoms): 2,423 to 2,693 s each on 16 vCPUs (AMD EPYC).", "LAK single point with a core hole, and its absorption at that density, in VASP, 2 runs (167 to 168 atoms): 2,262 to 3,359 s each on 16 vCPUs (AMD EPYC, Intel Xeon).", "LAK ground state, with core levels and field gradients, in VASP, 2 runs (167 to 168 atoms): 926 to 965 s each on 16 vCPUs (AMD EPYC)."]}